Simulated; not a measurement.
{"formula": "BaZn(CO3)F2", "space_group": "P6_3/m", "property": "point defect", "of": {"defect": "Ba vacancy"}, "method": {"name": "r²SCAN supercell at one k-point, searched from several starting structures in PBEsol, corrected for its size, and set against HSE06's band edges", "program": "VASP 6.6.1, with our DFT code for the band edges and the permittivity, and pydefect 0.10.1 for the correction", "known_error": "This sort of defect wasn't checked systematically, but donors' levels deeper than 0.1 eV were 0.4 eV from measured ones on average, and anion vacancies' 0.6 eV, and localised holes were up to 0.8 eV too deep; formation energies were 0.5 eV off for Schottky and Frenkel pairs, nearly all in halides, and a like calculation of neutral oxygen vacancies was 0.8 eV off."}, "notes": ["Charges from +2 to −2 were calculated, in a supercell of 64 atoms whose images lie 9.7 Å apart. There, at one mean-value k-point, away from Γ, VASP relaxed 27 defect structures with PBEsol, and then, with r²SCAN, the best at each charge that the defect held. A relaxation stops, often at its first step in the second functional, once it is predicted to gain under 4 meV more in the first or 8 meV in the second, and that gain is counted. One that runs out of steps may have up to 50 meV left. The size correction (after Kumagai and Oba) uses a static permittivity of 7.8 to 11.6 by axis.", "The remaining notes are on the crystal's structure and ground state.", "The gap in r²SCAN is typically 20 to 30% too narrow, by our tests."], "caution": "Some of these results are doubtful; see the notes after them.", "values": {"host_band_gap_eV": 7.14, "stable_charges": null, "transition_levels": [{"charges": "0/-1", "above_valence_band_eV": null, "below_conduction_band_eV": null}, {"charges": "-1/-2", "above_valence_band_eV": 1.7, "below_conduction_band_eV": 5.45, "kind": "hole localised at the defect"}], "formation_energy_with_fermi_level_at_valence_band_top_eV": {"+1": 4.91, "0": null, "-1": 5.57, "-2": 7.27}, "formation_energy_with_fermi_level_in_mid_gap_eV": 0.12, "growth_for_these_energies": {"favours_the_defect": "most", "chemical_potentials_from_elements_at_0_K_eV": {"Ba": -7.58}, "in_equilibrium_with": ["O₂ gas at 1000 K and 1 bar", "solid ZnCO₃ from the Materials Project", "solid CO₂ from the Materials Project", "solid Ba₂Zn₇F₁₈ from the Materials Project"]}, "opposite_growth": {"chemical_potentials_from_elements_at_0_K_eV": {"Ba": -5.1}, "in_equilibrium_with": ["elemental C", "solid BaF₂ from the Materials Project", "solid ZnO from the Materials Project", "solid BaCO₃ from the Materials Project"], "adds_to_formation_energy_eV": 2.48}, "unpaired_electrons": {"-1": 1, "-2": 0}, "capture_of_a_carrier": {"charge_before": -1, "captures": "electron", "zero_phonon_line_eV": 5.45, "relaxation_energy_eV": 1.24, "mean_phonon_energy_meV": 71, "huang_rhys_factor": 17.4, "classical_barrier_to_nonradiative_capture_eV": 3.55, "emission_peak_if_radiative_eV": 4.2, "emission_width_at_300_K_eV": 0.75}}, "structure": {"cell": {"a": 4.853, "c": 9.812}, "sites": [["Ba", "2b", 0, 0, 0], ["Zn", "2c", "1/3", "2/3", 0.25], ["C", "2d", "2/3", "1/3", 0.25], ["O", "6h", 0.3777, 0.1036, 0.25], ["F", "4f", "1/3", "2/3", 0.0456]], "relaxed_in": "r²SCAN", "starting_structure": "a measured one from the Crystallography Open Database"}, "ground_state": {"method": "r²SCAN", "program": "our DFT code", "energy_above_hull_meV_per_atom": 0, "magnetic_order": "none"}, "notes_on_the_results": {"notes": ["Aligned by the mean electrostatic potential, HSE06's valence-band top lies 0.99 eV below r²SCAN's, and its conduction-band bottom 0.40 eV above r²SCAN's, whose gap is 5.76 eV with the supercell's settings. Unless it is said below, a deep level stays put while those edges move, so its depth changes by that edge's shift.", "The level (0/−1) isn't given: a further hole may well be held like the one before it, but this method can't show how deeply. At the level (−1/−2) the hole is localised on and around one O (one with 1 Ba, 1 C and 1 Zn neighbours). Its energy is taken from the orbital that it empties, in the distorted cell with that orbital filled, since r²SCAN would spread it out, and moves with the valence-band top from r²SCAN to HSE06.", "At a charge of −2, its 6 nearest F (at first 2.84 Å away) move about 0.2 Å outwards, and its 6 nearest O (at first 2.95 Å away) move about 0.1 Å outwards. At a charge of +1, with one unpaired electron and 90% of the atoms' spin on two O, one O atom nearby moves 1.4 Å, and then has 1 O at 1.33 Å, while one other O atom moves 0.7 Å towards the site. At a charge of −1 the defect has the localised hole. 43% of its orbital is on one O, with 37% in all on two more O and 7% on one Zn nearby. The first O's bond to C, of 1.27 Å, hardly changes, its bond to Zn, of 1.99 Å, lengthens by 0.11 Å, and its bond to Ba, of 2.86 Å, lengthens by 0.21 Å.", "At a charge of +2 it or the atoms near it can rearrange, but the best such structure that was found misses being stable by 0.75 eV where it comes nearest: one F atom nearby moves 2.2 Å towards the site, and then has 1 O at 1.44 Å, and 4 atoms have between them formed 1 F–O bond of 1.44 Å and 1 O–O bond of 1.46 Å.", "At a charge of −1 the defect can capture an electron from the conduction-band bottom, which frees 5.45 eV. The atoms then move, by 3.3 amu^½ Å in mass-weighted distance, and give 1.24 eV to phonons, so the emission peaks at 4.20 eV. Of that relaxation, 0.53 eV is the correction for the cell's size, mostly for the ions' polarisation beyond it. The motion and its forces are only those within the cell. By the forces that set off that motion, the phonons' mean energy is 71 meV, and so the Huang–Rhys factor is 17. That makes the band 0.70 eV wide at half its height in the cold, and 0.75 eV at 300 K. The two states' parabolas cross 3.5 eV up, which is the classical barrier to capture without light. Any error in HSE06's gap passes into these energies. Stiff modes rule the phonons' mean energy, so the Huang–Rhys factor is a lower bound. The electron is taken from its band's edge, though by this method it first traps itself in this crystal, by 1.49 eV, which would lower the zero-phonon line by as much. In our tests in GaN, this method's emission peaks were 0.15 to 0.9 eV too low.", "At a charge of +2, +1 and 0 at least one starting structure didn't settle, or rearranged the whole cell, and is left out. At a charge of 0 or above, the vacancy's holes can bond the anions around it in many ways. So further starting structures brought those anions together, or moved one towards the empty site. The most promising new structures, if any, were also relaxed in r²SCAN, and count where it finds them clearly lower. A still lower one isn't ruled out.", "These further numbers aren't settled. By r²SCAN's own states, at +2, +1, 0 and −2, without the trapped one, (+1/−2) lies 0.79 eV above the valence-band top.", "By this method a hole also traps itself in the perfect crystal, by 1.04 eV, so no more than the rest of its depth binds it to the defect. Whether a charge more positive than 0 is stable isn't known, since that turns on an energy that this method can't give.", "These numbers aren't settled, and are only for information. The charges that came out stable are +1, −1 and −2. With the Fermi level at the valence-band top, the formation energy came out at 5.66 eV at a charge of +2 and 5.33 eV or less at 0. A bound isn't a run's energy, but that of the next charge with a weakly bound carrier added. Counted from the valence-band top, the runs put the level (+1/−1) at 0.33 eV.", "F₂ and O₂ are taken as no richer than at 1000 K and 1 bar, and all else is at 0 K. With the Fermi level less than 3.51 eV below the conduction-band bottom its energy is below zero, so it would form until it had pushed the Fermi level back.", "Only the nearest neighbours are listed, so longer bonds may be left out. HSE06 often makes so wide a gap too narrow, by a few tenths of an eV or, in the widest, by over 2 eV, so levels may lie further from one edge or both than is given, and one just inside the true gap may be missed. The edges' error also passes into the formation energies of charged states, and of those with a shallow or localised carrier."]}, "run_times": {"this_property": ["Our DFT code, r²SCAN single point (16 atoms, 75 k-points): 8 s on 4 vCPUs (AMD EPYC).", "Our DFT code, HSE06 single point with band energies (16 atoms, 32 k-points, bands at 1 k-point): 26 s on 16 vCPUs (AMD EPYC).", "Our DFT code, r²SCAN single point with band energies (16 atoms, 108 k-points, bands at 4 k-points): 12 s on 4 vCPUs (AMD EPYC).", "Our DFT code, r²SCAN DFPT Γ-point phonons, permittivity and Born charges with their ground state (16 atoms, 75 k-points, further k-points of its own for the field's response): 21 s on 16 vCPUs (AMD EPYC).", "pydefect, finite-size charge corrections, 27 runs: 2 to 6 s each on 4 vCPUs, summing to 71 s.", "Its runs, timed or not, include those on the perfect crystal, and any on an element, but not those behind its hull of competing phases."]}}